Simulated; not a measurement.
{"material": "amorphous Zn₆₀Sn₄₀ oxide", "family": "amorphous oxide semiconductors", "design": {"base": "Sn", "second": "Zn", "second_percent": 60, "third": null, "third_percent": 0, "fourth": null, "fourth_percent": 0}, "nominal_atomic_percent": {"O": 58.33, "Sn": 16.67, "Zn": 25.0}, "method": "One cell of this glass, which learned potentials quenched from the melt and DFT then relaxed. One cell's values scatter about the glass's. Springs kept the hot anions from pairing. So fast a quench leaves more disorder than a real glass has, and the composition may really crystallise or unmix. VASP then calculated the cells in r²SCAN+rVV10 at one k-point, without spin. A cell counts as relaxed if no force is over 0.15 eV/Å. A learned potential proposes how the ions follow a strain or a field, and directions in which it slides are pinned. That can leave one cell's modulus a fifth too high. The moduli are Voigt's averages, an upper bound. Neighbours are counted within 1.32 times the cation's usual distance to its three nearest anions, and their means are over the cations. The mean bond length averages each kind of bond's median. The formation energy is from the elements' crystals and molecules, whose runs had their own cutoff and k-meshes, with no correction. The electrons' responses are plain r²SCAN's. ε∞ is from our DFT code, by perturbation theory on a 3×3×3 mesh, with the cells as VASP had relaxed them. The ions' part of κ is VASP's, with Born charges from a finite field at one k-point. The spectrum is VASP's, of independent electrons on a 3×3×3 mesh, with the empty bands raised by HSE06's shift. Tauc's line is fitted where α is 30,000 to 200,000 per cm, and no gap is given where it ends well below the cells' lowest transitions. The index is at 633 nm, from our DFT code's ε∞, with that spectrum's dispersion.", "check_against_measurements": {"summary": "Against measurements on dense films and bulk glasses of oxides and oxynitrides, this method's mean error, and its root-mean-square error in a change, were: density 1% low and 5% (45 cases); Young's modulus 18% low and 21% (29 cases); index 1% high and 3% (34 cases); dielectric constant κ 3% low and 37% (76 cases); Tauc gap 13% low and 23% (31 cases, and 1 with no value). Over amorphous materials of all sorts, they were 1% high and 2% for 50 bond lengths, and 1% high and 13% for 53 coordination numbers. No formation energy or thermal conductivity was compared. Those cases had ε∞ from VASP's finite field at one k-point, so the index and κ with our DFT code's ε∞ haven't been compared with measurements.", "properties": {"density": {"bar": "met", "least_change_taken_as_resolved": "12%"}, "Young's modulus": {"bar": "missed, with an error in a change of 21% (23% among films), against a bar of 11% and 64% for predicting no change", "least_change_taken_as_resolved": "26%"}, "refractive index": {"bar": "missed, with an error in a change of 4.1% among films, against a bar of 3.5% and 19% for predicting no change", "least_change_taken_as_resolved": "7%"}, "dielectric constant κ": {"bar": "missed, with an error in a change of 37% (45% among films), against a bar of 15% and 90% for predicting no change", "least_change_taken_as_resolved": "57%"}, "mean bond length": {"bar": "missed, with an error in a change of 2.7% among films, against a bar of 2% and 22% for predicting no change", "least_change_taken_as_resolved": "4%"}, "mean coordination number": {"bar": "missed, with an error in a change of 13% (15% among films), against a bar of 10% and 69% for predicting no change", "least_change_taken_as_resolved": "17%"}}}, "atoms_in_the_cell": {"O": 59, "Sn": 17, "Zn": 25}, "density_g_per_cm3": 6.227, "youngs_modulus_gpa": 113.242, "mean_coordination": 4.952, "mean_bond_length_angstrom": 2.026, "formation_energy_ev_per_atom": -1.68, "static_dielectric_constant": 14.68, "refractive_index": 2.151, "bulk_modulus_gpa": 113.076, "shear_modulus_gpa": 42.474, "electronic_dielectric_constant": 4.361, "hse06_gap_between_levels_at_gamma_ev": 2.265, "failures": [], "structure_from_the_learned_potential": {"cubic_cell_side_angstrom": 10.758, "positions_angstrom": {"O": [[6.43, 2.009, 7.155], [2.023, 1.716, 10.022], [0.489, 4.164, 9.814], [3.135, 4.266, 9.189], [2.021, 8.007, 3.115], [8.512, 3.239, 6.269], [3.211, 9.691, 0.465], [5.545, 5.018, 6.561], [3.096, 5.666, 3.702], [9.994, 0.766, 1.556], [7.743, 5.323, 1.301], [2.134, 10.233, 5.733], [5.541, 6.538, 2.442], [7.398, 9.154, 5.441], [8.295, 8.558, 2.345], [7.496, 1.77, 9.896], [3.27, 4.448, 1.047], [8.13, 4.062, 9.024], [5.78, 3.953, 4.127], [0.629, 2.423, 6.626], [9.357, 6.725, 9.757], [0.833, 9.952, 8.539], [8.508, 9.384, 10.179], [4.8, 1.283, 9.587], [10.231, 9.682, 4.647], [7.426, 6.576, 4.707], [2.394, 0.215, 3.165], [9.763, 8.416, 7.46], [4.902, 0.909, 3.729], [2.985, 2.923, 4.161], [4.156, 1.883, 1.45], [4.949, 9.135, 3.015], [10.281, 1.886, 4.14], [3.554, 1.869, 6.806], [1.218, 2.712, 1.739], [7.507, 7.204, 7.594], [4.501, 7.32, 7.857], [3.673, 9.798, 8.382], [9.391, 3.244, 0.962], [6.979, 2.482, 1.734], [2.742, 4.882, 6.602], [10.002, 1.768, 9.141], [6.456, 10.093, 8.357], [6.049, 10.209, 1.033], [0.33, 8.788, 0.464], [8.873, 4.052, 3.565], [10.099, 6.966, 4.842], [4.751, 10.366, 5.979], [5.533, 4.171, 10.528], [8.999, 0.494, 7.086], [5.91, 7.453, 10.568], [0.728, 4.684, 4.243], [1.246, 6.844, 9.037], [10.383, 5.155, 6.967], [4.558, 7.67, 5.285], [0.823, 5.542, 1.556], [7.747, 0.8, 3.891], [3.272, 6.918, 0.132], [1.782, 7.709, 6.187]], "Sn": [[4.202, 10.682, 1.941], [10.53, 8.331, 9.364], [7.498, 3.642, 0.152], [4.994, 0.694, 7.696], [8.281, 2.228, 8.037], [4.941, 5.841, 0.724], [1.808, 5.493, 10.478], [3.484, 8.767, 6.604], [3.272, 1.059, 4.955], [6.962, 10.689, 10.177], [3.8, 2.778, 10.471], [10.245, 3.636, 5.361], [2.051, 4.204, 2.783], [0.199, 2.372, 0.001], [6.116, 6.915, 6.234], [8.705, 2.124, 2.718], [8.721, 8.218, 4.235]], "Zn": [[9.203, 6.649, 6.63], [6.596, 3.455, 5.819], [1.249, 6.62, 4.356], [4.149, 5.356, 7.899], [4.326, 8.31, 9.623], [7.574, 7.312, 9.63], [1.317, 9.516, 3.987], [8.03, 9.461, 7.315], [2.345, 10.575, 9.667], [0.179, 0.861, 7.714], [3.983, 7.428, 3.427], [2.203, 3.205, 7.374], [6.168, 10.313, 4.412], [3.999, 4.539, 5.052], [0.773, 1.166, 2.793], [9.481, 9.644, 1.208], [9.783, 5.04, 8.875], [2.017, 8.298, 1.224], [9.141, 0.529, 5.165], [9.686, 5.058, 1.888], [0.449, 9.183, 6.447], [1.36, 6.084, 7.188], [7.093, 5.21, 3.266], [6.401, 8.341, 1.821], [5.384, 2.591, 2.859]]}}, "structure_relaxed_by_dft": {"cubic_cell_side_angstrom": 10.702, "positions_angstrom": {"O": [[6.403, 1.97, 7.107], [2.02, 1.696, 9.963], [0.496, 4.132, 9.756], [3.105, 4.222, 9.121], [2.012, 7.964, 3.097], [8.471, 3.204, 6.213], [3.236, 9.622, 0.451], [5.533, 4.977, 6.555], [3.093, 5.629, 3.67], [9.937, 0.782, 1.511], [7.67, 5.319, 1.254], [2.084, 10.207, 5.715], [5.522, 6.491, 2.452], [7.349, 9.097, 5.427], [8.269, 8.482, 2.32], [7.51, 1.745, 9.849], [3.256, 4.419, 1.034], [8.06, 4.053, 8.941], [5.736, 3.942, 4.111], [0.672, 2.402, 6.549], [9.328, 6.667, 9.76], [0.815, 9.891, 8.483], [8.471, 9.329, 10.108], [4.827, 1.27, 9.558], [10.164, 9.632, 4.603], [7.395, 6.532, 4.707], [2.382, 0.202, 3.134], [9.703, 8.338, 7.414], [4.872, 0.924, 3.731], [2.957, 2.912, 4.14], [4.12, 1.872, 1.447], [4.93, 9.086, 3.021], [10.223, 1.876, 4.105], [3.544, 1.88, 6.787], [1.212, 2.699, 1.717], [7.463, 7.148, 7.589], [4.473, 7.293, 7.842], [3.632, 9.771, 8.344], [9.336, 3.256, 0.941], [6.922, 2.469, 1.707], [2.729, 4.874, 6.568], [9.985, 1.784, 9.045], [6.402, 10.014, 8.315], [6.042, 10.163, 1.06], [0.353, 8.79, 0.457], [8.811, 4.049, 3.533], [10.049, 6.919, 4.807], [4.71, 10.296, 5.945], [5.494, 4.148, 10.444], [8.964, 0.467, 7.051], [5.88, 7.425, 10.534], [0.711, 4.666, 4.194], [1.248, 6.835, 8.991], [10.331, 5.109, 6.922], [4.522, 7.615, 5.268], [0.811, 5.543, 1.538], [7.702, 0.783, 3.844], [3.262, 6.881, 0.133], [1.76, 7.677, 6.14]], "Sn": [[4.189, 10.625, 1.944], [10.451, 8.294, 9.322], [7.45, 3.626, 0.126], [4.956, 0.681, 7.658], [8.251, 2.207, 7.98], [4.928, 5.807, 0.729], [1.795, 5.473, 10.418], [3.452, 8.719, 6.584], [3.232, 1.067, 4.94], [6.907, 10.631, 10.124], [3.786, 2.753, 10.411], [10.206, 3.617, 5.326], [2.04, 4.185, 2.758], [0.188, 2.342, 10.699], [6.078, 6.88, 6.222], [8.65, 2.132, 2.692], [8.674, 8.175, 4.215]], "Zn": [[9.129, 6.581, 6.578], [6.554, 3.422, 5.785], [1.253, 6.584, 4.333], [4.14, 5.33, 7.878], [4.3, 8.305, 9.608], [7.538, 7.235, 9.611], [1.299, 9.463, 3.959], [7.984, 9.385, 7.3], [2.295, 10.496, 9.636], [0.218, 0.854, 7.633], [3.965, 7.387, 3.416], [2.194, 3.208, 7.396], [6.134, 10.264, 4.396], [3.976, 4.519, 5.043], [0.772, 1.156, 2.773], [9.43, 9.599, 1.205], [9.728, 5.005, 8.828], [2.019, 8.23, 1.209], [9.081, 0.532, 5.14], [9.62, 5.075, 1.849], [0.424, 9.144, 6.413], [1.347, 6.063, 7.154], [7.056, 5.187, 3.254], [6.376, 8.284, 1.812], [5.332, 2.597, 2.843]]}}, "run_times": ["r²SCAN response to a field in our DFT code, 4 runs (101 to 103 atoms): 27 to 33 s each on one H100."]}